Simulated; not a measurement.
{"molecule": "B(PH3)", "what": "The cross section and rate for the ionisation of (phosphine)boron by electrons, with its polarisability, in the gas", "formula": "H3BP", "ligands": {"PH3": "phosphine"}, "about": "Each species is calculated as one molecule in vacuum, in its lowest form found. Molecules are chosen to fill series, and some have never been made.", "series": ["The ions of M(PH3), in the gas", "The ions of BL (L neutral), in the gas", "The ions of BHₙ(PH3), in the gas", "The ions of BMeₙ(PH3), in the gas", "The ions of BClₙ(PH3), in the gas"], "method": {"structure": "The lowest form found of the neutral, a doublet, from starts that the learned potential OrbMol-v2 proposed. It was relaxed in ωB97X-D3(BJ), in PySCF.", "cross_section": "The binary-encounter-Bethe (BEB) model of Kim and Rudd (Phys. Rev. A 50, 3954), a formula with no fitted constant, on the binding and kinetic energies of Hartree–Fock orbitals from PySCF 2.15.1. Those are in def2-TZVP. The level with the largest share (100%) of the orbital that ωB97X-D3(BJ)'s ion lacks is moved to ωB97M-V's vertical ionisation energy, as is any that lies above that, and the others keep Hartree–Fock's energies, which are often too deep. The rates depend strongly on those levels, so they're rougher than the peak. It's the total over all the ions that a collision gives, but leaves out excitation followed by autoionisation. Orbitals of like energies are listed together. Atoms beyond Ne have that basis uncontracted, and SBKJC core potentials, after Huo and Kim (Chem. Phys. Lett. 319, 576). Ionisation from those cores is left out.", "on_G₀W₀'s_levels": "The same sum, on ωB97X-D3(BJ)'s orbitals in that basis, with their binding energies from PySCF's G₀W₀ (density-fitted, by analytic continuation), and with no level moved. Each estimates a band of the photoelectron spectrum, without spin–orbit coupling, though beyond about 20 eV a real band often breaks up into satellites. Levels that DFT puts deeper than 40 eV only keep DFT's energies, and are marked so. A level's make-up is Löwdin's, in the free atoms' orbitals. Each spin has levels of its own, which only roughly stand for the ion's multiplets.", "dipole_and_polarisability": "ωB97M-V without its VV10 term, in PySCF, with all electrons in x2c-TZVPPall and diffuse functions. The polarisability is the electronic part alone, from the dipole in small static fields."}, "checks_against_measurements": ["On 13 measured peak cross sections of main-group molecules (etchants, CO2 and halides of Si, Ga, Ge and Sn), BEB on Hartree–Fock's levels is off by a mean of 1.54 Å² (20.6%), and it misses the limits that were set beforehand (20% in values, 50% in their differences, and 85% of those with the right sign). Its mean signed error is -9.8%, and its largest is 3.71 Å². Its differences between related molecules are 38% off, and 10 of the 11 that are clearly not zero have the right sign. On those 13, BEB on G₀W₀'s levels is off by 22.7%, and misses the limits too. On 7 more (alcohols, oxides of nitrogen and C2H2), which are too few to judge, the two are off by 12.5% and 20.6%, or 16.1% and 19.5% with a rough value for SiMe4.", "The rates, and the cross sections away from the peak, aren't checked.", "On 240 measured photoelectron bands up to 20 eV, of 50 small closed-shell molecules with no metal (matched in order), G₀W₀ is off by a mean of 0.24 eV (1.6%) and at most 1.0 eV, which passes the limit of 3% that was set beforehand. On 58 measured first bands of closed shells, many with heavy atoms, G₀W₀ is off by a mean of 0.15 eV (1.3%) and at most 0.5 eV, which passes the limit of 3% that was set beforehand. Radicals' aren't checked.", "On 16 measured polarisabilities (of hydrides, halides, three metallocenes and OsO4), ωB97M-V is off by a mean of 0.31 Å³ (3.6%), which passes the limit of 6% that was set beforehand, as do its trends. It had no case like this one, so this counts as unchecked."], "doubts": ["Some of these results are doubtful; see the notes after them."], "vertical_ionisation_energy_eV": {"ωB97M-V": 6.96, "PBE0-D3(BJ)": 7.26, "r²SCAN-D4": 7.41, "B2GP-PLYP-D3(BJ)": 7.05, "CCSD(T)": 6.96}, "Hartree–Fock_orbitals_[binding_eV,kinetic_eV,electrons]": [[7.4, 17.7, 1, "moved to the ionisation energy"], [8.8, 21.7, 1], [9.4, 21.6, 1], [14.9, 19.3, 1], [15.5, 17.4, 2], [16.0, 16.9, 2], [17.2, 19.3, 1], [24.9, 10.3, 2], [207.6, 297.2, 2]], "BEB_cross_section_Å²": {"8 eV": 0.235, "10 eV": 0.872, "12 eV": 1.65, "15 eV": 2.56, "20 eV": 4.21, "30 eV": 6.29, "50 eV": 7.52, "70 eV": 7.45, "100 eV": 6.85, "200 eV": 5.01, "500 eV": 2.77, "1000 eV": 1.63}, "its_peak": {"eV": 56, "Å²": 7.56}, "BEB_rate_coefficient_for_Maxwellian_electrons_m³_per_s": {"kT = 2 eV": {"value": 9.3e-16, "with_the_methods'_highest_and_lowest_ionisation_energies": [7.5e-16, 9.3e-16]}, "kT = 3 eV": {"value": 4.5e-15, "with_the_methods'_highest_and_lowest_ionisation_energies": [3.9e-15, 4.5e-15]}, "kT = 5 eV": {"value": 1.9e-14, "with_the_methods'_highest_and_lowest_ionisation_energies": [1.7e-14, 1.9e-14]}, "kT = 10 eV": {"value": 7.1e-14, "with_the_methods'_highest_and_lowest_ionisation_energies": [6.8e-14, 7.1e-14]}}, "on_G₀W₀'s_levels": {"G₀W₀_levels_[binding_eV,kinetic_eV,electrons,make-up]": [[7.1, 18.6, 1, "76% B 2p"], [8.4, 22.8, 1, "52% B 2s, 28% B 2p"], [9.0, 23.1, 1, "48% B 2s, 27% B 2p"], [14.3, 19.1, 1, "47% P 3p, 25% H 1s"], [14.7, 18.3, 1, "45% P 3p, 37% H 1s"], [14.9, 16.5, 2, "49% H 1s, 47% P 3p"], [15.3, 18.0, 1, "49% P 3p, 32% H 1s"], [15.7, 19.6, 1, "48% P 3p, 26% B 2s"], [22.3, 10.3, 2, "56% P 3s, 32% H 1s"], [187.5, 296.6, 2, "100% B 1s", "DFT's"]], "BEB_cross_section_Å²": {"8 eV": 0.175, "10 eV": 0.889, "12 eV": 1.67, "15 eV": 2.62, "20 eV": 4.48, "30 eV": 6.73, "50 eV": 7.99, "70 eV": 7.89, "100 eV": 7.24, "200 eV": 5.28, "500 eV": 2.91, "1000 eV": 1.72}, "its_peak": {"eV": 56, "Å²": 8.03}, "BEB_rate_coefficient_for_Maxwellian_electrons_m³_per_s": {"kT = 2 eV": 9.1e-16, "kT = 3 eV": 4.6e-15, "kT = 5 eV": 2e-14, "kT = 10 eV": 7.5e-14}, "agreement": "Its first level, at 7.15 eV, is 3% above ωB97M-V's vertical ionisation energy. Its peak is 6% above that on Hartree–Fock's levels, and its rate at kT = 3 eV is 2% above theirs."}, "in_ωB97M-V": {"dipole_moment_D": 3.94, "mean_polarisability_Å³": 9.05}, "atoms_in_ωB97X-D3(BJ)_Å": "B 0.000 0.000 0.000; P 1.814 -0.127 0.941; H 2.372 -1.108 0.103; H 2.086 -0.698 2.210; H 2.857 0.834 0.930", "notes_on_the_results": {"doubts": ["The methods disagree on the spin of B(PH3): the quartet is lower in r²SCAN-D4, by up to 0.05 eV. The relaxed B(PH3) is taken as the doublet in every method."]}, "run_times": ["ωB97X-D3(BJ) relaxations of a neutral species, with its vibrations, and its single points in four functionals and with spin–orbit coupling, and its ions at that structure, its Hartree–Fock orbitals and its dipole in small fields, in PySCF (5 atoms): 189 s on 4 vCPUs (AMD EPYC).", "ωB97X-D3(BJ) single points of a neutral and its cation, with the neutral's Hartree–Fock orbitals and G0W0 levels, in PySCF (5 atoms): 20 s on 4 vCPUs (AMD EPYC)."]}